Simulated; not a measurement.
{"formula": "Cu(C4H4N2)(SCN)", "space_group": "P2_1", "property": "point defect", "of": {"defect": "N vacancy", "site": ["N", "2a", 0.1264, 0.928, 0.4229]}, "method": {"name": "HSE06 supercell at one k-point, with the atoms held where r²SCAN+rVV10 left them after a search in PBEsol, and corrected for its size", "program": "VASP 6.6.1, with our DFT code for the band gap and the permittivities, and pydefect 0.10.1 for the correction", "known_error": "Seven anion vacancies' levels were 0.5 eV from measured ones on average."}, "notes": ["Charges from +3 to −1 were calculated, in a supercell of 84 atoms whose images lie 9.5 Å apart. There, at one mean-value k-point, away from Γ, VASP relaxed 14 defect structures with PBEsol, and then, with r²SCAN+rVV10, the best at each charge that the defect held. A relaxation stops, often at its first step in the second functional, once it is predicted to gain under 4 meV more in the first or 8 meV in the second, and that gain is counted. One that runs out of steps may have up to 50 meV left. The size correction (after Kumagai and Oba) uses a static permittivity of 4.2 to 5.2 by axis. Of three sites it is on the one that is lowest at a charge of +1, by 0.06 and 1.30 eV in PBEsol. Its other charges were started only there, and on another site its levels may differ.", "Only the nearest neighbours are listed, so longer bonds may be left out.", "The remaining notes are on the crystal's structure and ground state.", "r²SCAN+rVV10 puts Cu's and Ag's filled d levels too high, so such a compound's gap is typically 0.6 to 1.1 eV too narrow, and can close."], "caution": "Some of these results are doubtful; see the notes after them.", "structure": {"cell": {"a": 3.695, "b": 10.457, "c": 8.198, "beta": 98.17}, "sites": [["Cu", "2a", 0.2016, 0, 0.0967], ["C", "2a", 0.1078, 0.8489, 0.5483], ["C", "2a", 0.194, 0.7192, 0.5462], ["C", "2a", 0.2881, 0.2895, 0.0848], ["C", "2a", 0.3052, 0.6728, 0.404], ["C", "2a", 0.3201, 0.7581, 0.2753], ["N", "2a", 0.1264, 0.928, 0.4229], ["N", "2a", 0.2335, 0.8818, 0.2854], ["N", "2a", 0.2443, 0.1789, 0.097], ["H", "2a", 0.019, 0.893, 0.6557], ["H", "2a", 0.1707, 0.6583, 0.6508], ["H", "2a", 0.3812, 0.5738, 0.3914], ["H", "2a", 0.403, 0.7285, 0.1595], ["S", "2a", 0.3452, 0.4447, 0.0697]], "relaxed_in": "r²SCAN+rVV10", "starting_structure": "a measured one from the Crystallography Open Database"}, "values": {"host_band_gap_eV": 2.5, "stable_charges": [0, -1], "transition_levels": [{"charges": "0/-1", "above_valence_band_eV": 0.68, "below_conduction_band_eV": 1.82}]}, "ground_state": {"method": "r²SCAN+rVV10", "program": "our DFT code", "energy_above_hull_meV_per_atom": 309, "magnetic_order": "none"}, "notes_on_the_results": {"notes": ["VASP then ran HSE06 on two of the defect's structures and on the perfect cell, with the atoms held. Those are the states that were stable in r²SCAN or might become so, and the hybrid hasn't tested any other charge. The valence-band top is the perfect cell's highest level, moved by r²SCAN's step from its k-point to the true top, and the gap of 2.5 eV is HSE06's by our DFT code.", "As the Fermi level rises through the gap, the defect's charge goes from 0 to −1. (0/−1) lies 0.68 eV above the valence-band top and 1.82 eV below the conduction-band bottom. No positive state was found to be stable in the gap.", "Counting from the valence-band top, the study from r²SCAN+rVV10's energies, in the same gap, has (0/−1) at 0.30 eV.", "At a charge of 0, with one unpaired electron and 47% of the atoms' spin on one Cu, one H atom nearby moves 1.9 Å, into the empty site, and then has 1 C at 1.08 Å, while one other H atom moves 1.2 Å towards the site, and one C and one N have formed a bond of 1.38 Å. At a charge of −1, one H atom nearby moves 1.6 Å towards the site, and then has 1 C at 1.08 Å, while one other H atom moves 1.0 Å towards the site, and one C and one N have formed a bond of 1.37 Å.", "At a charge of 0, HSE06 leaves a force of 1.2 eV/Å, net of any in the perfect cell, on an atom, so that state might gain up to some tenths of an eV by relaxing.", "HSE06 often makes so wide a gap too narrow, by a few tenths of an eV or, in the widest, by over 2 eV, so levels may lie further from one edge or both than is given, and one just inside the true gap may be missed.", "The remaining notes are on the crystal's structure and ground state.", "Its volume ends 7% smaller than in the measured structure from which it began. The calculation leaves out thermal and zero-point expansion."]}, "run_times": {"this_property": ["Our DFT code, r²SCAN single point (28 atoms, 36 k-points): 20 s on 4 vCPUs (AMD EPYC).", "Our DFT code, r²SCAN single point (28 atoms, 120 k-points): 16 s on 16 vCPUs (AMD EPYC).", "Our DFT code, r²SCAN single point with band energies, 2 runs (28 atoms, 36 k-points): 10 s (bands at 24 k-points) and 17 s (bands at 98 k-points) on 16 vCPUs (AMD EPYC).", "Our DFT code, r²SCAN single point with band energies (28 atoms, 36 k-points, bands at 10 k-points): 22 s on 4 vCPUs (AMD EPYC).", "Our DFT code, HSE06 single point with band energies (28 atoms, 56 k-points, bands at 3 k-points): 4.8 min on 16 vCPUs (AMD EPYC).", "Our DFT code, r²SCAN single point with band energies (28 atoms, 72 k-points, bands at 4 k-points): 9 s on 16 vCPUs (AMD EPYC).", "Our DFT code, r²SCAN DFPT Γ-point phonons, permittivity and Born charges with their ground state (28 atoms, 72 k-points, further k-points of its own for the field's response): 1.8 min on 16 vCPUs (AMD EPYC).", "pydefect, finite-size charge corrections, 15 runs: 2 to 4 s each on 4 vCPUs, summing to 38 s.", "Its runs, timed or not, include those on the perfect crystal, and the semilocal search for the defect's structures."]}}